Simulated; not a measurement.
{"formula": "Pb2O3", "space_group": "P2_1/c", "property": "band gap", "method": {"name": "HSE06, without phonons or spin–orbit coupling, but for the values that name the coupling", "program": "dft", "known_error": "In our tests on 150 semiconductors to which it gave 1 to 4 eV, HSE06 missed the measured gap by 0.3 eV on average, and was up to about 1 eV too narrow in ionic ones."}, "notes": ["HSE06's band edges were sought on its k-mesh, at points where the ground state's bands lie at or near their edges, and where its own levels pointed to a narrower gap. So a place that symmetry doesn't fix is usually taken from those bands, and is only rough.", "The change that spin–orbit coupling makes to the gap is from HSE06 made self-consistent with it.", "Coordinates of k are in the reciprocal axes of the conventional cell."], "caution": "The crystal's structure or ground state is in some doubt; see the notes after the results.", "structure": {"cell": {"a": 7.603, "b": 5.672, "c": 7.878, "beta": 113.01}, "sites": [["Pb", "4e", 0.0872, 0.2457, 0.1165], ["Pb", "4e", 0.3876, 0.7421, 0.8498], ["O", "4e", 0.063, 0.0695, 0.3584], ["O", "4e", 0.1906, 0.5899, 0.5511], ["O", "4e", 0.3677, 0.1271, 0.762]], "relaxed_in": "r²SCAN", "starting_structure": "a calculated one from the Materials Project"}, "values": {"band_gap_eV": 2.0, "gap_type": "indirect", "valence_top_at": "near k = (0, 0.2, 0)", "conduction_bottom_at": "zone-boundary point k = (0.5, 0, 0)", "least_direct_gap_eV": 2.17, "least_direct_gap_at": "zone-boundary point k = (0.5, 0, 0)", "band_gap_with_spin_orbit_eV": 1.97, "least_direct_gap_with_spin_orbit_eV": 2.14}, "ground_state": {"method": "r²SCAN", "program": "dft", "energy_above_hull_meV_per_atom": 9, "band_gap_eV": 1.41, "band_gap_with_spin_orbit_eV": 1.39, "magnetic_order": "none"}, "notes_on_the_results": {"notes": ["The remaining notes are on the crystal's structure and ground state.", "Learned potentials relaxed some other structures of this formula and put them higher, and DFT didn't calculate them, so one may still be lower."]}, "run_times": {"this_property": ["HSE06 single point with band energies, 2 runs (20 atoms): 1.9 min (18 k-points, bands at 3 k-points) and 6.8 min (75 k-points, bands at 2 k-points) on 16 vCPUs (AMD EPYC).", "HSE06+SOC single point with band energies (20 atoms, 18 k-points, bands at 3 k-points): 8.0 min on 32 vCPUs (AMD EPYC).", "Together these used 6.6 vCPU-hours."]}}